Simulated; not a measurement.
{"series": "Cl on P's site in different crystals", "what_changes": "the host, in order of its band gap", "about": "These values are gathered from the members' own records, and the series may have further members that aren't given here. A pair of members is compared in the methods that have both. The methods disagree on it if two put it in opposite orders, each by more than any stated margin, and it's otherwise too close to tell if one is within that margin. Signs are counted likewise. A percentage is null where the mean size is within the margin. Agreement between methods doesn't show that they're right.", "quantities": [{"quantity": "the donor level, at which it stops being positive, in eV below the conduction-band bottom", "methods_and_checks": ["Each member is one guest atom in a supercell at one k-point, corrected for the cell's size, and usually by a larger cell in r²SCAN, which in narrow gaps has four. With VASP its structures were searched for in PBEsol and relaxed in r²SCAN, with rVV10 where that is named. The hybrids HSE06 and DD-RSH-CAM, in our DFT code, start mainly from those and from each other's, and r²SCAN's levels are set against HSE06's band edges, so the three aren't independent. Spin–orbit coupling is left out. Where an element has several sites, members may be on different ones. A value that isn't settled is left out, and the members' own records have further doubts. On 104 measured levels r²SCAN was 14% of the gap off on average, which passed our mark. It missed on 3d metals on a site and in Ge. On 105 measured levels HSE06 was 13% of the gap off on average, which passed our mark. It missed on 3d metals on a site, on interstitials and in Ge. On 98 measured levels DD-RSH-CAM was 16% of the gap off on average, which passed our mark. It missed on 3d metals on a site, on interstitials, in Ge, on single acceptors, on interstitial hydrogen and on 3d metals. The tests of the method as it's run here weren't blind: the calculation, and our rules for which values count, were refined after results on those cases had been seen, though nothing was fitted to them. In earlier blind tests against measurement, all three passed our mark on hydrogen and missed it on single donors, and r²SCAN passed it on 3d metals and missed it on single acceptors. A level in the gap is never negative, so the tally of signs says nothing here."], "members": [{"member": "In4AsP3 (P-43m)", "note": "It is (+2/0) in each method.", "r²SCAN+rVV10": 0.17, "HSE06": 0.08, "DD-RSH-CAM": 0.12}, {"member": "InP (F-43m)", "note": "It is (+2/0) in each method.", "r²SCAN+rVV10": 0.18, "HSE06": 0.08, "DD-RSH-CAM": 0.1}, {"member": "BP (F-43m)", "r²SCAN": 0.5, "HSE06": 0.58, "DD-RSH-CAM": 0.57}, {"member": "GaP (F-43m)", "note": "It is (+2/0) in HSE06 and DD-RSH-CAM.", "r²SCAN": 0.74, "HSE06": 0.72, "DD-RSH-CAM": 0.76}, {"member": "Ga3AlP4 (P-43m)", "note": "A spread carrier makes it less sure in HSE06. It isn't settled in r²SCAN and DD-RSH-CAM.", "HSE06": 0.63}, {"member": "InAlP2 (P-4m2)", "note": "It is (+2/0) in each method.", "r²SCAN": 1.0, "HSE06": 0.99, "DD-RSH-CAM": 1.05}, {"member": "AlP (F-43m)", "note": "A spread carrier makes it less sure in HSE06. It isn't settled in DD-RSH-CAM.", "r²SCAN": 0.15, "HSE06": 0.14}, {"member": "GaAl3P4 (P-43m)", "note": "A spread carrier makes it less sure in HSE06. It isn't settled in DD-RSH-CAM.", "r²SCAN": 0.41, "HSE06": 0.37}, {"member": "InAl3P4 (P-43m)", "note": "It is (+2/0) in each method.", "r²SCAN": 0.73, "HSE06": 0.74, "DD-RSH-CAM": 0.81}], "agreement": {"margin": 0.05, "all methods": {"on_each_member's_sign": {"agree": 8, "disagree": 0}, "on_each_pair's_order": {"agree": 22, "disagree": 0, "too_close_to_tell": 2}}, "DD-RSH-CAM against HSE06": {"on_each_member's_sign": {"agree": 6, "disagree": 0}, "on_each_pair's_order": {"agree": 13, "disagree": 0, "too_close_to_tell": 2}, "mean_difference": 0.0367, "mean_absolute_difference_as_percent_of_the_mean_size": 7.5, "mean_absolute_difference_in_changes_between_members_as_percent_of_their_mean_size": 7.8}, "r²SCAN against HSE06": {"on_each_member's_sign": {"agree": 6, "disagree": 0}, "on_each_pair's_order": {"agree": 14, "disagree": 0, "too_close_to_tell": 1}, "mean_difference": -0.00167, "mean_absolute_difference_as_percent_of_the_mean_size": 4.8, "mean_absolute_difference_in_changes_between_members_as_percent_of_their_mean_size": 12.5}, "r²SCAN+rVV10 against HSE06": {"on_each_member's_sign": {"agree": 2, "disagree": 0}, "on_each_pair's_order": {"agree": 0, "disagree": 0, "too_close_to_tell": 1}, "mean_difference": 0.095, "mean_absolute_difference_as_percent_of_the_mean_size": 118.8, "mean_absolute_difference_in_changes_between_members_as_percent_of_their_mean_size": null}}}, {"quantity": "formation energy from the elements at 0 K, with the Fermi level in mid-gap, in eV", "methods_and_checks": ["The guest comes from its element at 0 K, and any atom that it replaces returns to its own, so no compound limits their chemical potentials. The Fermi level is in the middle of HSE06's gap, and each method has its own lowest charge there. The elements have r²SCAN's structures and magnetic orders in each method, but for weak moments and moves worth under 0.05 eV, and any change that r²SCAN found in a larger supercell is added in each. Unless it's noted otherwise, the r²SCAN and rev-vdW-DF2 values are VASP's, shifted by our DFT code's difference from it on single points in r²SCAN. The HSE06 value comes from the same code and supercells as its levels, with no dispersion forces. The rev-vdW-DF2 value comes from single points in VASP on r²SCAN's structures and spins, at each charge within 0.5 eV of the lowest in r²SCAN. HSE06's and rev-vdW-DF2's formation energies haven't been checked against measurements."], "members": [{"member": "In4AsP3 (P-43m)", "r²SCAN+rVV10": -0.54, "HSE06": -0.33, "rev-vdW-DF2": -0.5}, {"member": "InP (F-43m)", "r²SCAN+rVV10": -0.37, "HSE06": -0.15, "rev-vdW-DF2": -0.29}, {"member": "BP (F-43m)", "r²SCAN": 4.5, "HSE06": 4.92, "rev-vdW-DF2": 4.31}, {"member": "GaP (F-43m)", "r²SCAN": 1.33, "HSE06": 1.44, "rev-vdW-DF2": 1.25}, {"member": "Ga3AlP4 (P-43m)", "HSE06": 1.19}, {"member": "InAlP2 (P-4m2)", "note": "The charge in mid-gap is +2 in r²SCAN, +2 in HSE06, 0 in rev-vdW-DF2.", "r²SCAN": 0.66, "HSE06": 0.81, "rev-vdW-DF2": 0.54}, {"member": "AlP (F-43m)", "r²SCAN": 0.62, "HSE06": 0.81, "rev-vdW-DF2": 0.52}, {"member": "GaAl3P4 (P-43m)", "r²SCAN": 0.73, "HSE06": 0.89, "rev-vdW-DF2": 0.64}, {"member": "InAl3P4 (P-43m)", "r²SCAN": 0.69, "HSE06": 0.87, "rev-vdW-DF2": 0.6}], "agreement": {"margin": 0.1, "all methods": {"on_each_member's_sign": {"agree": 8, "disagree": 0}, "on_each_pair's_order": {"agree": 22, "disagree": 0, "too_close_to_tell": 6}}, "rev-vdW-DF2 against HSE06": {"on_each_member's_sign": {"agree": 8, "disagree": 0}, "on_each_pair's_order": {"agree": 22, "disagree": 0, "too_close_to_tell": 6}, "mean_difference": -0.274, "mean_absolute_difference_as_percent_of_the_mean_size": 21.4, "mean_absolute_difference_in_changes_between_members_as_percent_of_their_mean_size": 9.2}, "r²SCAN against HSE06": {"on_each_member's_sign": {"agree": 6, "disagree": 0}, "on_each_pair's_order": {"agree": 9, "disagree": 0, "too_close_to_tell": 6}, "mean_difference": -0.202, "mean_absolute_difference_as_percent_of_the_mean_size": 12.4, "mean_absolute_difference_in_changes_between_members_as_percent_of_their_mean_size": 7.5}, "r²SCAN+rVV10 against HSE06": {"on_each_member's_sign": {"agree": 2, "disagree": 0}, "on_each_pair's_order": {"agree": 1, "disagree": 0}, "mean_difference": -0.215, "mean_absolute_difference_as_percent_of_the_mean_size": 89.6, "mean_absolute_difference_in_changes_between_members_as_percent_of_their_mean_size": 5.6}}}]}